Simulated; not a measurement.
{"formula": "C4H10I3NOPb", "space_group": "P2_12_12_1", "property": "spin–orbit splittings at the band edges", "method": {"name": "r²SCAN with spin–orbit coupling", "program": "dft", "known_error": "In our tests on 11 semiconductors with no atom heavier than tellurium, r²SCAN's split-off energies were typically 5% under the measured ones (in Carrier and Wei, arXiv:cond-mat/0403409), while its gaps are usually too narrow, and its spin splittings have had only one test against measurement (Sakano et al., arXiv:1205.3005)."}, "notes": ["The bands, and so the gap, were made self-consistent with spin–orbit coupling, with no atom moved.", "Coordinates of k are in the reciprocal axes of the conventional cell.", "The remaining notes are on the crystal's structure and ground state.", "The gap in r²SCAN+rVV10 is typically 20 to 30% too narrow, by our tests.", "With spin–orbit coupling a gap in r²SCAN+rVV10 is usually too narrow, so it needn't be nearer the real one than the gap without."], "caution": "The crystal's structure or ground state is in some doubt; see the notes after the results.", "values": {"r²SCAN_gap_without_the_coupling_eV": 3.45, "r²SCAN_gap_with_the_coupling_eV": 2.67, "valence_top_at": "near k = (0.19, 0.49, 0.36)", "conduction_bottom_at": "near k = (0.27, 0.02, 0)", "valence_spin_splitting_meV": 24, "conduction_spin_splitting_meV": 31}, "structure": {"cell": {"a": 8.175, "b": 8.691, "c": 16.327}, "sites": [["N", "4a", 0.2353, 0.1957, 0.3762], ["H", "4a", 0.0058, 0.2126, 0.318], ["H", "4a", 0.0195, 0.7936, 0.9152], ["H", "4a", 0.0534, 0.897, 0.8225], ["H", "4a", 0.0744, 0.1438, 0.7081], ["H", "4a", 0.0845, 0.547, 0.8455], ["H", "4a", 0.1169, 0.3569, 0.1961], ["H", "4a", 0.158, 0.1063, 0.2638], ["H", "4a", 0.1526, 0.4565, 0.2895], ["H", "4a", 0.2063, 0.2814, 0.4174], ["H", "4a", 0.2112, 0.0921, 0.4044], ["Pb", "4a", 0.0551, 0.7418, 0.521], ["C", "4a", 0.0544, 0.6489, 0.8086], ["C", "4a", 0.0856, 0.794, 0.8573], ["C", "4a", 0.1342, 0.2095, 0.3], ["C", "4a", 0.1832, 0.353, 0.2539], ["O", "4a", 0.147, 0.6474, 0.7349], ["I", "4a", 0.1686, 0.0038, 0.0776], ["I", "4a", 0.172, 0.5287, 0.0403], ["I", "4a", 0.2364, 0.7847, 0.3515]], "relaxed_in": "r²SCAN+rVV10", "starting_structure": "a measured one from the Crystallography Open Database"}, "ground_state": {"method": "r²SCAN+rVV10", "program": "dft", "energy_above_hull_meV_per_atom": 119, "magnetic_order": "none"}, "notes_on_the_results": {"notes": ["Without the coupling, neither edge is a threefold level that lies clear of the other bands, so no split-off energy is given.", "Spins at the valence edge: the next level's spin isn't opposed to the edge's. The edge and the nearest level with an opposed spin lie 24 meV apart. The edge lies 0.157 Å⁻¹ from the zone-boundary point k = (0, 0.5, 0.5), where time reversal makes them meet, and 29 meV higher than the band there. That is more than the splitting, so the edge has been moved by something else, and no linear coefficient describes it.", "Spins at the conduction edge: the band's two branches lie 31 meV apart. The edge lies 0.177 Å⁻¹ from the zone-boundary point k = (0.5, 0, 0), where time reversal makes them meet, and 53 meV lower than the band there. That is more than the splitting, so the edge has been moved by something else, and no linear coefficient describes it. Close to that point the band's branches part by 2αk, with α of 0.39 eV Å along [1 0 0] and next to nothing across it, which doesn't count as the edge's.", "The remaining notes are on the crystal's structure and ground state.", "The ground state's band edges weren't searched for again with spin–orbit coupling, so its gap with that may be too wide."]}, "run_times": {"this_property": ["r²SCAN single point, 2 runs (80 atoms): 19 s (8 k-points) and 51 s (48 k-points) on 16 vCPUs (Intel Xeon).", "r²SCAN single point with band energies, 3 runs (80 atoms, 8 k-points): from 26 s (bands at 28 k-points) to 74 s (bands at 20 k-points) on 16 vCPUs, summing to 2.3 min.", "r²SCAN+SOC single point with band energies (80 atoms, 8 k-points, with a search for the band edges over many further k-points): 15 min on 16 vCPUs (Intel Xeon).", "Together these used 5.0 vCPU-hours."]}}